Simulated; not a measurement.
{"formula": "HfN", "space_group": "Fm-3m", "property": "electron–phonon coupling and superconductivity", "method": {"name": "Harmonic phonons and their coupling to the electrons by linear response in r²SCAN, without spin–orbit coupling, and then the isotropic Eliashberg equations, with an assumed μ* of 0.13, the conventional value (arXiv:cond-mat/9604124), which we take at the phonons' root mean square energy", "program": "dft", "known_error": "In our tests on 39 superconductors it gave 0.3 to 5.5 times the measured transition temperature, and typically 1.3 times, on 20 its λ was typically 1.5 times the value inferred from experiment, and a few metals that hardly superconduct, or don't, got transitions of up to 12 K."}, "notes": ["The mesh of phonons stands for a supercell 13 Å wide. The electrons' smearing of 0.4 eV, with which the phonons were calculated, can hide a weak charge-density wave.", "Our own script gets the gap at 0 K, which is Δ and not 2Δ, from the isotropic transition by Mitrović's fit, the coherence length from that gap, and the penetration depth from λ and the plasma energy, as means over directions for a crystal without defects.", "The remaining notes are on the crystal's structure and ground state.", "A real form can lie above another if it is made at high pressure or temperature. DFT can also misrank two forms, as r²SCAN puts rutile above anatase, and hcp Co above bcc."], "caution": "The crystal's structure or ground state is in some doubt; see the notes after the results.", "structure": {"cell": {"a": 4.525}, "sites": [["Hf", "4a", 0, 0, 0], ["N", "4b", 0.5, 0.5, 0.5]], "relaxed_in": "r²SCAN", "starting_structure": "a measured one from the Crystallography Open Database"}, "values": {"electron_phonon_coupling_lambda": 0.96, "lambda_by_the_element_that_moves": {"Hf": 0.68, "N": 0.28}, "three_lowest_branches_share_of_lambda_percent": 72, "most_strongly_coupled_share_of_the_zone_that_gives_half_of_lambda_percent": 36, "superconducting_temperature_K": 13, "superconducting_temperature_at_other_mu_star_K": {"0.10": 16, "0.16": 10}, "superconducting_temperature_anisotropic_K": 14, "superconducting_temperature_by_mcmillans_formula_K": 14, "superconducting_temperature_by_allen_and_dynes_formula_K": 15, "superconducting_gap_meV": 2.1, "gap_spread_percent": 51, "london_penetration_depth_nm": 30, "coherence_length_nm": 57, "sommerfeld_coefficient_with_phonon_enhancement_mJ_per_K2_per_mol_of_formula_units": 2.7, "states_of_both_spins_at_fermi_level_per_eV_per_atom": 0.3, "plasma_energy_eV": 9.3, "root_mean_square_fermi_speed_1e6_m_per_s": 1.14, "coupling_weighted_logarithmic_mean_phonon_energy_meV": 22, "coupling_weighted_root_mean_square_phonon_energy_meV": 35, "lambda_times_mean_square_phonon_energy_meV2": 1200, "phonon_energy_below_which_half_of_lambda_lies_meV": 17, "highest_phonon_energy_meV": 66}, "measured": ["The measured resistivity is 14.2 μΩ cm, at an unstated temperature, on an epitaxial film (quoted by Villamayor et al., arXiv:1808.10614, 2018).", "The measured superconducting critical temperature is 9.18 K (quoted by Das et al., arXiv:2406.03226, 2024).", "A measured resistivity includes scattering by defects, and in a magnet by spins.", "Measured: Sommerfeld coefficient 1.36 mJ/(K²·mol of atoms) (B1, low-temperature specific heat).", "Measured: Sommerfeld coefficient 1.36 mJ/(K²·mol of atoms) (nearly stoichiometric composition).", "Measured on HfN (Fm-3m): plasma energy 7.3 eV (film, 295 K, Drude-Lorentz fit to published optical spectra).", "Measured on HfN (Fm-3m): plasma energy 8.01 eV (film, 295 K, Drude-Lorentz fit to published optical spectra).", "Measured on HfN (Fm-3m): plasma energy 8.09 eV (film, 295 K, Drude-Lorentz fit to published optical spectra).", "Measured: superconducting temperature 6.6 K (cubic, powder).", "Measured: superconducting temperature 6.2 K."], "ground_state": {"method": "r²SCAN", "program": "dft", "energy_above_hull_meV_per_atom": 39, "magnetic_order": "none"}, "notes_on_the_results": {"notes": ["The anisotropic transition temperature is from equations that let the gap vary over the Fermi surface, and follow the density of states away from the Fermi level. At a quarter of that temperature, the middle 90% of the states at the Fermi level have gaps of 1.49 to 2.63 meV, a spread of 51% of their mean.", "With an eighth of the points on the mesh for the Fermi surface, λ comes out within 1%, and the transition 0.2 K higher. The full mesh's density of states is within 3% of the converged one. The phonons' own mesh wasn't refined.", "The remaining notes are on the crystal's structure and ground state.", "The crystal lies 39 meV per atom above another structure of this formula, one from OQMD in space group P6_3/mmc."]}, "run_times": {"this_property": ["r²SCAN single point (2 atoms, 7×7×7 k-mesh): 1 s on 4 vCPUs (Intel Xeon 6975P-C).", "r²SCAN relaxation, 2 runs (2 atoms): 3 s (21×21×21 k-mesh, 2 steps) and 4 s (16×16×16 k-mesh, 4 steps) on 4 vCPUs (AMD EPYC).", "r²SCAN DFPT electron–phonon coupling with its ground state, Boltzmann resistivity and Eliashberg equations (2 atoms, 12×12×12 k-mesh, 4×4×4 q-mesh, 30×30×30 fine k- and q-mesh): 5.4 min on 16 vCPUs (AMD EPYC).", "Together these used 87 vCPU-minutes."]}}